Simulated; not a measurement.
{"formula": "LaP", "space_group": "Fm-3m", "property": "relaxed structure and ground state", "method": {"name": "LAK", "program": "VASP 6.6.1", "in_general": "The crystal is relaxed with density functional theory in VASP, a plane-wave PAW code, using LAK, a meta-GGA functional, with spin. DFT starts from a learned potential's guess (PET-MAD or PET-OMat) where that lies near the starting structure, and from the starting structure too where the guess goes far. A few collinear magnetic orders are tried wherever a moment survives, and the relaxation keeps the starting symmetry unless such an order lowers it. All this is at 0 K, for perfectly ordered crystals, without zero-point energy, spin–orbit coupling, a Hubbard U or long-range dispersion forces. VASP gives the energies, forces and stresses, and our own optimiser moves the atoms and the cell, with the stress corrected for the finite cutoff."}, "structure": {"cell": {"a": 6.134}, "sites": [["La", "4a", 0, 0, 0], ["P", "4b", 0.5, 0.5, 0.5]], "relaxed_in": "LAK", "starting_structure": "a measured one from the Crystallography Open Database", "before_relaxation": {"space_group": "Fm-3m", "cell": {"a": 6.025}, "sites": [["La", "4a", 0, 0, 0], ["P", "4b", 0.5, 0.5, 0.5]]}}, "values": {"volume_Å3_per_atom": 28.85, "density_g_per_cm3": 4.89, "formation_energy_eV_per_atom": -1.782, "band_gap_eV": 0.42, "least_direct_gap_eV": 0.69, "magnetic_order": "none"}, "measured": ["Measured at an unlisted temperature: a = 6.025 Å (Meng and Ren, Journal of Solid State Chemistry 95, 346, 1991; COD 1538844). The relaxed volume is 5.5% larger."], "notes_on_the_results": {"notes": ["Relaxed LaP: space group Fm-3m, 2 atoms in the primitive cell, 28.85 Å³ per atom, 4.89 g/cm³", "Neighbours: La has 6 P at 3.07 Å [LaP₆ octahedron]. P has 6 La at 3.07 Å.", "Formation energy: −1.782 eV per atom, from double hcp La (space group P6_3/mmc, antiferromagnetic in LAK, unlike the real metal) and black P (space group Cmce; measured enthalpies usually start from red P or else from white P, which lies higher).", "Magnetism: no moments survive from a start with parallel spins.", "Band gap (LAK): 0.42 eV, indirect, from Γ to X. The least direct gap is 0.69 eV, at X."]}, "run_times": {"this_calculation": ["VASP, LAK single point, 3 runs (2 atoms): from 36 s (7×7×7 k-mesh) to 48 s (1,024 k-points) on 4 vCPUs (AMD EPYC), summing to 2.0 min.", "The learned potential PET-OMat, finite-difference Hessian to precondition DFT's relaxation (2 atoms): 5 s on 4 vCPUs (AMD EPYC).", "VASP, LAK relaxation (2 atoms, 6×6×6 k-mesh, 4 steps): 1.7 min on 4 vCPUs (AMD EPYC).", "VASP, LAK single point with band energies (2 atoms, 7×7×7 k-mesh, bands at 78 k-points): 1.7 min on 4 vCPUs (AMD EPYC).", "Together these used 22 vCPU-minutes."]}}